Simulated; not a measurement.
{"formula": "Ba8AuSn2", "space_group": "C2/m", "property": "Mössbauer parameters", "of": {"nucleus": "119Sn"}, "method": {"name": "r²SCAN", "program": "dft", "known_error": "In our tests its isomer shifts missed 27 measured ones by 0.12 mm/s on average, and its splittings were typically a quarter off, and too large for tin(II)."}, "notes": ["The parameters are for atoms at rest. Velocities are for the γ ray of 23.87 keV. The splitting has the sign of eQVzz, for the excited level's tabulated quadrupole moment Q of −132 mb (Stone, IAEA, INDC(NDS)-0833, 2021).", "The hyperfine field rests on the calculated magnetic order, leaves out its orbital and dipolar parts, and isn't given as a value. At Sb in Pd₂MnSb it was 15% too large (Phys. Rev. C 13, OSTI 7362589).", "The isomer shift is against CaSnO₃ or SnO₂, from the density at the nucleus by a straight line that is fitted to the measured shifts of 27 sites. How well it ranks similar crystals hasn't been tested.", "Spin–orbit coupling is left out, which can move the gradients at and beside Au and Sn. In our tests it moved some heavy elements' by next to nothing, and Bi's in Bi₂Se₃ by over half.", "The gradients are those of the magnetic state, whose order, uneven filling of the orbitals or slight distortion can give a site a gradient or an asymmetry that the structure's symmetry forbids.", "Where the asymmetry is near 1, the signs and Vzz's axis say little.", "A range runs over a site's atoms, which the magnetic state makes differ.", "The remaining notes are on the crystal's structure and ground state.", "r²SCAN can give a metal moments that are too large, or that the real one lacks, and can choose the wrong order."], "caution": "The crystal's structure or ground state is in some doubt; see the notes after the results.", "structure": {"cell": {"a": 21.782, "b": 5.81, "c": 8.062, "beta": 103.86}, "sites": [["Ba", "4i", 0.0912, 0, 0.4361], ["Ba", "4i", 0.1567, 0, 0.9592], ["Ba", "4i", 0.2884, 0, 0.6957], ["Ba", "4i", 0.4694, 0, 0.199], ["Au", "2a", 0, 0, 0], ["Sn", "4i", 0.3101, 0, 0.2756]], "relaxed_in": "r²SCAN", "starting_structure": "a calculated one from the Alexandria database"}, "values": {"sites": {"Sn": {"isomer_shift_mm_per_s": 1.93, "quadrupole_splitting_mm_per_s": {"from": 0.46, "to": 0.49}, "Vzz_1e21_V_per_m2": {"from": -5.35, "to": -4.93}, "asymmetry": 0.85, "Vzz_axis": "along b", "contact_hyperfine_field_T": null}}}, "ground_state": {"method": "r²SCAN", "program": "dft", "energy_above_hull_meV_per_atom": 55, "magnetic_order": "ferromagnetic", "kind_of_order_is_decided_in_this_method": false}, "notes_on_the_results": {"notes": ["At Sn the calculation gives a contact hyperfine field of +1.5 to +1.8 T, counted as positive along the crystal's net spin moment.", "The remaining notes are on the crystal's structure and ground state.", "The magnetic order is undecided, since a rougher run with opposed spins, which are slight within the atomic spheres, ended near or below parallel spins and wasn't followed up.", "A distortion to a lower symmetry shifts atoms by up to 0.05 Å, which is averaged out in the structure that is given."]}, "run_times": {"this_property": ["r²SCAN single point with electric field gradients, 2 runs (11 atoms, spin-polarised): 16 min (200 k-points) and 50 min (405 k-points) on 16 vCPUs (AMD EPYC).", "r²SCAN single point (11 atoms, 200 k-points, spin-polarised): 17 min on 16 vCPUs (AMD EPYC).", "Together these used 22 vCPU-hours."]}}